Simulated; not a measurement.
{"formula": "CuAg8Zn2", "space_group": "C2/m", "property": "orbital make-up of the electronic states", "method": {"name": "r²SCAN, with Löwdin's projections of the states", "program": "our DFT code", "known_error": "In our tests on 61 crystals, our DFT code and VASP agreed within 0.05 eV on a centre and 1 point on a share nine times in ten, but another choice of orbitals often changes a share by 10 to 60% of itself, and typically moves a centre by 0.1 eV, or by 0.3 for an early metal's d and 0.7 for a metal's p."}, "notes": ["Our DFT code projects the states on free atoms' orbitals, made orthogonal by Löwdin's method, and our own script averages over energy, so counts and shares are approximate.", "A shell's centre is the mean energy of the middle 80% of its filled states, over all its element's atoms, and its marks are the means around their 10% and 90% points. Its count includes its share of the bonds, so a formally empty shell has one too.", "In our tests against measurement (in arXiv:1505.05245 and arXiv:2007.11150), r²SCAN put the d states of Zn and Cd 1.6 to 3.2 eV too high.", "Energies are from the Fermi level, and states are counted down to −12 eV, or −17 for Zn 3d. A shell may have gaps between its marks, so its centre is a mean and needn't be a level. Weight in a distant band can pull a mark far out, and the centre too.", "Densities of states are of both spins, and are converged to about 5%, except beside narrow peaks and in dips. Those at the Fermi level are averaged over about 0.1 eV, so beside a steep edge they take in its tail."], "caution": "Some of these results are doubtful; see the notes after them.", "values": {"filled_shells": {"Cu 3d": {"electrons_per_atom": 9.8, "centre_eV": -2.37, "lower_mark_eV": -3.6, "upper_mark_eV": -2.0}, "Ag 4d": {"electrons_per_atom": 9.9, "centre_eV": -4.99, "lower_mark_eV": -6.3, "upper_mark_eV": -3.6}, "Zn 3d": {"electrons_per_atom": 10.0, "centre_eV": -7.73, "lower_mark_eV": -7.9, "upper_mark_eV": -7.0}}, "states_at_the_fermi_level_per_eV_per_atom": 0.27, "mean_states_per_eV_per_atom_in_ranges_from_the_fermi_level": {"−1.5 to 0 eV": 0.27, "−0.3 to 0 eV": 0.26, "0 to 0.3 eV": 0.26, "0 to 1.5 eV": 0.25}, "shares_at_the_fermi_level_percent": {"Ag 4d": 11, "Cu 3d": 3, "the rest": 86}, "states_at_the_fermi_level_per_eV_per_atom_of_its_element": {"Cu 3d": 0.09, "Ag 4d": 0.04, "Zn 3d": 0.005}}, "structure": {"cell": {"a": 14.297, "b": 4.081, "c": 6.357, "beta": 106.26}, "sites": [["Cu", "2a", 0, 0, 0], ["Ag", "4i", 0.0948, 0, 0.4535], ["Ag", "4i", 0.1794, 0, 0.9179], ["Ag", "4i", 0.3601, 0, 0.8065], ["Ag", "4i", 0.4546, 0, 0.2654], ["Zn", "4i", 0.2755, 0, 0.3596]], "relaxed_in": "r²SCAN", "starting_structure": "a calculated one from the Alexandria database"}, "ground_state": {"method": "r²SCAN", "program": "our DFT code", "energy_above_hull_meV_per_atom": 58, "magnetic_order": "none"}, "notes_on_the_results": {"notes": ["Within 1.5 eV of the Fermi level the density of states, per eV and atom and averaged over about 0.1 eV, is highest (0.29) at −0.75 eV. Within 1.5 eV of the Fermi level it is lowest (0.23) at +1.00 eV.", "The rest of the states lies in shells that aren't named, such as most elements' outer s, or in no orbital, as between the atoms. At the Fermi level it is so large that the named shells are a poor description. Most metals' empty p shells aren't projected on, so their neighbours' counts and shares take in part of that weight."]}, "run_times": {"this_property": ["Our DFT code, r²SCAN single point with density of states (11 atoms, 486 k-points, 3,179-point k-mesh for the density of states): 1.9 min on 16 vCPUs (Intel Xeon)."]}}